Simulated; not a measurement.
{"formula": "Sc2CuGe2", "space_group": "C2/m", "property": "magnetic ground state among collinear orders", "method": {"name": "r²SCAN", "program": "dft", "known_error": "On metals with no moment on V to Ni or in an f shell in our tests, it told rightly whether a magnet has a net moment or is an antiferromagnet in 4 of 7, gave moments to 7 of 18 that have no magnetic order, and made weak magnets' moments several times too large. Its competing phases and elements may have used any of our builds. Put on one zero, their energies agreed within 0.13 meV per atom in nine of ten, but about one magnetic run in fifty ended in another state."}, "notes": ["The moments are spins alone, and a site's is that within a sphere whose radius is about 0.4 of its atom's shortest bond.", "A label such as Sc1 counts that element's sites, in the structure's order."], "caution": "Some of these results are doubtful; see the notes after them.", "values": {"magnetic_order": "ferromagnetic", "kind_of_order_is_decided_in_this_method": false, "net_moment_μB_per_formula_unit": 0.39, "magnetisation_T": 0.052, "site_moments_μB": {"Sc1": 0.06, "Sc2": 0.13}, "spin_polarisation_at_fermi_level_percent": -22, "list_of_orders": [{"order": "parallel spins", "energy_meV_per_magnetic_atom": 0}, {"order": "no moments", "energy_meV_per_magnetic_atom": 5.4}]}, "structure": {"cell": {"a": 10.052, "b": 4.05, "c": 9.656, "beta": 117.77}, "sites": [["Sc", "4i", 0.0029, 0, 0.3258], ["Sc", "4i", 0.1841, 0, 0.1009], ["Cu", "4i", 0.2828, 0, 0.647], ["Ge", "4i", 0.3564, 0, 0.4273], ["Ge", "4i", 0.4714, 0, 0.1165]], "relaxed_in": "r²SCAN", "starting_structure": "a calculated one from the Alexandria database"}, "ground_state": {"method": "r²SCAN", "program": "dft", "energy_above_hull_meV_per_atom": 49}, "notes_on_the_results": {"notes": ["By their coarse meshes of k-points, the list's energies can be several meV off.", "The polarisation is averaged over about 0.1 eV, and is negative since it favours the minority spin.", "The magnetic order is undecided, since a rougher run with opposed spins, which are slight within the atomic spheres, ended near or below parallel spins and wasn't followed up. The values are for the lowest of the other states. DFT often gives a metal weak moments that the real one lacks, so this one's may not be real.", "No state is clearly lower than this one, of those found from seven collinear starts. The list's distances and energies, per magnetic atom, are from rougher runs with fewer k-points, on the structure relaxed from parallel spins. With the two compared states relaxed and with the full k-points, the best other state lies 7.5 meV per magnetic atom higher. One rougher run, whose opposed spins are slight within the atomic spheres, ended 3.4 meV per magnetic atom above parallel spins, and isn't counted among the other states. So parallel spins may lead by less or not at all. The atoms that count as magnetic here are half of the Sc."]}}